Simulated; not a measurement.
{"property": "binding of a point defect to a dislocation", "host": "GaAs", "host_structure": "zinc-blende", "dislocation": "perfect screw dislocation", "burgers_vector": "1/2⟨110⟩, 4.01 Å long", "line": "⟨110⟩", "form": "glide set, reconstructed with a double period, which in r²SCAN lies 0.04 eV/Å above the lowest form found", "defect": "Al in place of Ga", "series": ["Substitutes for Ga, and its vacancy, at the perfect screw dislocation (glide set) in GaAs, by defect", "Al in place of Ga at the dislocations of GaAs, by dislocation"], "definition": "The defect's energy in the perfect crystal less that at its best place found at the core, each over the same cell without it, so that a positive value means attraction. The defect is defined by the atoms added and removed, and may take any shape. The main value has the Fermi level at the middle of each method's own gap, and on each side the charge that HSE06 makes stable there, among those found. The cores' own bands keep their filling.", "cell": "A periodic cell of 576 atoms, 16.0 Å long along the line, has two straight dislocations of opposite sign. Each lies 20 Å from the nearest other, and the cell was strained to cancel its mean stress, except along the line. They were begun undissociated, and the cell is too small for widely split partials. One dislocation takes the defect.", "method": "Plane-wave PAW DFT in our DFT code, at 0 K, with no vibrations or spin–orbit coupling. Every run has a cutoff of 330 eV (the middle of its fade, and below the program's default for many elements), with our DFT code's larger frozen core for As, and Gaussian smearing of 0.01 eV. r²SCAN relaxed the structures, at its own lattice. The values in HSE06 and a dielectric-dependent r²SCAN hybrid (8.6% exact exchange, which is 1/ε∞ in r²SCAN) are single points on those. Each supercell's energy follows our DFT code's search for lower electronic states, magnetic ones included. The reference is a perfect supercell of 576 atoms with the same length along the line. Forces are under 0.02 eV/Å, at the k-point (¼, ¼, ¼). Charged cells have Kumagai and Oba's correction, with r²SCAN's static permittivity (a mean of 13.7), and the two cells are aligned by the potential at the atoms farthest from the cores. A charge counts only where our own test finds its carriers bound to the defect, and not spread through the cell or along a core. A carrier that only a hybrid's own relaxation would trap is missed.", "search": "At the core the learned potential PET-MAD made 63 relaxations, from unlike sites and from random leaps. At each charge of the main search another learned potential relaxed 43 starts. DFT relaxed 27 structures: the lowest of those and some sites picked for their strain or bonding, and at other charges its own lowest and some with a bond opened. The perfect crystal was searched likewise, with 3 in DFT.", "known_errors": "This kind of calculation missed its small check against measurements. In Si, r²SCAN binds neutral O 44% and neutral B 90% more strongly than measured, and neutral Au 53% more weakly, though measurements average over sites. A weaker check of sites, mostly against images of nitride alloys, passed with 9 of 10: in eight cases in GaN, AlN and diamond (four from one experiment) r²SCAN puts the solute on the observed side of the core, as its size alone would, and in GaN it picks the dislocation that gathers more Al, but not the one that gathers more Mg. Binding energies in other hosts, and the charge levels, are unchecked. In 15 repeats, a cell with 1.8 times the atoms changed r²SCAN's binding by 0.025 eV (3%) on average, and by up to 0.08 eV (20%) for a charged dopant in GaAs. In 5, a longer line changed it by 0.016 eV (1%) on average. In 29 random cases, two searches from different seeds, one twice as wide and neither with exchanges of atoms, gave main values within 0.05 eV in 25. For a vacancy and an interstitial in SiC they differed by 0.6 and 0.7 eV (19 and 66%). In 6 cases the energy at some charge differed by over 0.1 eV, so the other charges and the levels are less sure. On 67 bindings in 14 semiconductors, r²SCAN in VASP differed by 0.024 eV (2%) on average, and at most by 0.18 eV (43%), for Cu in InP. That leaves out five in which VASP ended in another spin state, and those in which it gave no value. In 58 tests of r²SCAN, PBEsol and RPBE on small cells, these settings gave forces within 0.5% of those at 600 eV with the default cores.", "charge": {"at_the_core": 0, "in_the_perfect_crystal": 0}, "binding_energy_eV": {"r²SCAN": 0.03, "HSE06": 0.03, "dielectric-dependent r²SCAN hybrid": 0.03}, "agreement": "At least one is within 0.03 eV of zero, so the sign is unsure. They span 0.00 eV, or 0% of their mean size.", "by_charge": {"+2": {"r²SCAN at the core": "4 As at 2.44–2.57 Å, 0.0 μB, but not stable while the clean core is neutral, so the core itself may hold these carriers", "r²SCAN in the perfect crystal": "leaves holes in a band"}, "0": {"r²SCAN at the core": "4 As at 2.44–2.50 Å, 0.0 μB", "r²SCAN in the perfect crystal": "4 As at 2.45 Å, 0.0 μB", "binding_eV": {"r²SCAN": 0.03, "HSE06": 0.03}}, "−1": {"r²SCAN at the core": "4 As at 2.44–2.50 Å, 1.0 μB, but not stable while the clean core is neutral, so the core itself may hold these carriers", "r²SCAN in the perfect crystal": "not calculated"}, "−2": {"r²SCAN at the core": "4 As at 2.44–2.51 Å, 0.0 μB, but not stable while the clean core is neutral, so the core itself may hold these carriers", "r²SCAN in the perfect crystal": "leaves electrons in a band"}}, "charge_levels": {"about": "Transitions between the charges that count, in eV above the perfect crystal's valence edge, so with no shallow, hydrogen-like ones. HSE06 has only the charges that r²SCAN makes stable, or nearly so, in or near its gap, at the core or in the crystal. The core's are given only within the window in which the clean core stays neutral, as judged by the clean array's bands and by opening a bond to trap two carriers. Here it's narrowed by a deeper trap, which separate runs found by relaxing a guest's charged form without the guest.", "r²SCAN": {"crystal's_gap": 0.96, "in_the_perfect_crystal": "none found", "window": [0.14, 0.79], "at_the_core": "none found", "binding_eV_with_the_Fermi_level_at_the_window's_ends": [0.03, 0.04]}, "HSE06": {"crystal's_gap": 1.36, "in_the_perfect_crystal": "none found", "window": [0.17, 1.1], "at_the_core": "none found", "binding_eV_with_the_Fermi_level_at_the_window's_ends": [0.03, 0.03]}}, "by_place": {"about": "r²SCAN's binding at each unlike place that it relaxed, with the charge 0 there and in the perfect crystal.", "columns": ["x from the core's middle (Å)", "y", "the clean site's volume (% over the crystal's)", "nearest atoms", "binding (eV)"], "rows": [[-4.3, 0.6, 0.7, "4 As at 2.44–2.50 Å", 0.03], [-2.1, 3.8, 0.7, "4 As at 2.44–2.49 Å", 0.03], [-3.0, -2.7, 2.5, "4 As at 2.41–2.60 Å", 0.02], [-3.0, -2.6, 2.4, "4 As at 2.40–2.61 Å", 0.02], [0.5, -2.8, 5.7, "4 As at 2.47–2.53 Å", 0.01], [-4.4, 0.6, -3.1, "4 As at 2.42–2.49 Å", 0.0], [9.8, -9.3, 0.2, "4 As at 2.45–2.46 Å", 0.0, "between the dislocations"], [-1.0, 0.8, 5.5, "3 As + 1 Ga at 2.42–2.65 Å", -0.17]]}, "structures_in_r²SCAN": {"about": "Of the main states. Atoms are given in Å from the guest, with z along the line, and at the core y normal to {111}. The crystal's nearest neighbours are 2.45 Å apart. A Löwdin charge depends on its basis, and suits only a comparison of the two places.", "clean_core": {"period_ang": 8.02, "in_8.02_ang_of_line": {"rings_of_3_4_5_or_7_atoms": {"5": 4, "7": 8}, "atoms_without_their_four_usual_neighbours": {"As bonded to 1 As and 3 Ga": 2, "Ga bonded to 3 As and 1 Ga": 2}}, "shortest_and_longest_bonds_ang": {"Ga–As": [2.39, 2.62], "As–As": [2.59, 2.59], "Ga–Ga": [2.61, 2.61]}, "least_and_greatest_bond_angle_deg": [91, 127]}, "at_the_core": {"ang_from_the_core's_middle": 4.3, "clean_site's_Voronoi_volume_percent_over_the_crystal's": 0.7, "clean_site's_neighbours": {"As": 4}, "electron's_potential_energy_at_the_clean_site_over_the_far_atoms'_eV": 0.01, "nearest_atoms": "4 As at 2.44–2.50 Å", "ang_off_its_site": 0.01, "host_atoms_that_moved_over_0.3_bonds": 0, "Lowdin_charge_e": 0.37, "moment_added_to_the_cell_muB": 0.0, "atoms": ["Al 0.00 0.00 0.00", "As 1.17 -0.80 -1.99", "As -0.11 2.44 -0.29", "As -2.31 -0.86 0.12", "As 1.03 -0.88 2.10", "Ga 1.24 -3.24 -1.42", "Ga -1.27 3.25 1.73", "Ga 2.20 3.22 -0.52", "Ga -0.14 -0.04 -3.97", "Ga -3.51 -0.04 -1.89", "Ga -2.24 -3.30 0.48", "Ga -0.14 -0.05 4.05", "Ga 3.24 0.07 2.45", "Ga -3.52 -0.04 2.07", "Ga -1.26 3.26 -2.30", "As 3.37 2.39 1.47", "Ga 1.26 -3.30 2.63"]}, "in_the_perfect_crystal": {"nearest_atoms": "4 As at 2.45 Å", "ang_off_its_site": 0.0, "host_atoms_that_moved_over_0.3_bonds": 0, "Lowdin_charge_e": 0.36, "moment_added_to_the_cell_muB": 0.0, "relaxation_volume_from_the_cell's_pressure_ang3": 0.3, "atoms": ["Al 0.00 0.00 0.00", "As 0.00 2.45 0.00", "As -2.31 -0.82 0.00", "As 1.16 -0.82 -2.00", "As 1.16 -0.82 2.00", "Ga 1.16 -3.27 -2.01", "Ga -2.32 -3.27 0.00", "Ga 3.47 0.00 -2.01", "Ga -1.16 3.28 -2.00", "Ga -1.16 3.28 2.00", "Ga 0.00 0.00 -4.01", "Ga 1.16 -3.27 2.01", "Ga 0.00 0.00 4.01", "Ga 2.31 3.28 0.00", "Ga -3.47 0.00 -2.00", "Ga -3.47 0.00 2.00", "Ga 3.47 0.00 2.01"]}}, "run_times": ["r²SCAN relaxation of the host alone in the dipole's cell, with a search for lower electronic states, in our DFT code (576 atoms): 50 s on one H100.", "a search of a defect's sites and shapes, with the learned potential PET-MAD, 2 runs (576 atoms): 179 to 199 s each on 16 vCPUs (AMD EPYC, Intel Xeon).", "r²SCAN relaxation of the defect in the dipole's cell, with a search for lower electronic states, in our DFT code, 27 runs (576 atoms): 47 to 454 s each on one H100.", "relaxations with a learned potential, and not DFT, 7 runs (576 atoms): 3 to 10 s each on one shared H100.", "r²SCAN relaxation of the host after the guest has left, in the dipole's cell, with a search for lower electronic states, in our DFT code (576 atoms): 66 s on one H100.", "HSE06 single point of the defect in the dipole's cell, with a search for lower electronic states, in our DFT code, 4 runs (576 atoms): 97 to 104 s each on one H100.", "HSE06 single point of the host alone in the dipole's cell, with a search for lower electronic states, in our DFT code (576 atoms): 85 s on one H200.", "r²SCAN relaxation of carriers that the clean core traps, in the dipole's cell, with a search for lower electronic states, in our DFT code, 3 runs (576 atoms): 52 to 392 s each on one H200.", "HSE06 single point of carriers that the clean core traps, in the dipole's cell, with a search for lower electronic states, in our DFT code, 2 runs (576 atoms): 87 to 94 s each on one H200.", "r²SCAN relaxation of carriers that the clean core traps, in the dipole's cell, with a search for lower electronic states, in our DFT code (576 atoms): 57 s on one H100.", "dielectric-dependent r²SCAN hybrid single point of the defect in the dipole's cell, with a search for lower electronic states, in our DFT code (576 atoms): 130 s on one H100.", "dielectric-dependent r²SCAN hybrid single point of the host alone in the dipole's cell, with a search for lower electronic states, in our DFT code (576 atoms): 117 s on one H200.", "r²SCAN relaxation of the host alone in the perfect supercell, with a search for lower electronic states, in our DFT code (576 atoms): 41 s on one H100.", "r²SCAN relaxation of the defect in the perfect supercell, with a search for lower electronic states, in our DFT code, 3 runs (576 atoms): 44 to 63 s each on one H100.", "HSE06 single point of the defect in the perfect supercell, with a search for lower electronic states, in our DFT code (576 atoms): 97 s on one H100.", "HSE06 single point of the host alone in the perfect supercell, with a search for lower electronic states, in our DFT code (576 atoms): 87 s on one H200.", "dielectric-dependent r²SCAN hybrid single point of the defect in the perfect supercell, with a search for lower electronic states, in our DFT code (576 atoms): 128 s on one H100.", "dielectric-dependent r²SCAN hybrid single point of the host alone in the perfect supercell, with a search for lower electronic states, in our DFT code (576 atoms): 114 s on one H200."]}